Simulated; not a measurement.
{"material": "amorphous SnO₂", "nominal_atomic_percent": {"O": 66.67, "Sn": 33.33}, "how_its_cells_were_made": "The learned potential PET-MAD-S 1.6 cooled 6 melts of about 99 atoms (starting temperature 3300 to 3500 K) at 72 to 77 K/ps, with its pressure corrected to DFT's, to 45% of their starting temperature, and then to 300 K in a few ps. VASP, in r²SCAN+rVV10 without spin, then relaxed each glass's atoms and volume at 0 K. Springs kept the hot anions from pairing. So fast a quench leaves more disorder than a real glass has, and the composition may really crystallise or unmix.", "cell": "Number 2 of 6. One cell's values scatter about the glass's.", "atoms_in_the_cell": {"O": 66, "Sn": 33}, "structure": {"method": "A learned potential's quench, last relaxed in r²SCAN+rVV10 by our DFT code.", "cubic_cell_side_angstrom": 10.753, "positions_angstrom": {"O": [[7.35, 1.3, 0.38], [9.21, 10.59, 1.46], [2.45, 9.59, 9.56], [6.35, 9.64, 2.13], [4.35, 0.94, 8.21], [0.62, 7.14, 3.27], [1.87, 1.86, 9.44], [3.86, 3.37, 3.65], [9.84, 0.3, 8.16], [9.1, 3.39, 6.67], [0.17, 10.59, 10.42], [8.62, 8.12, 4.53], [3.64, 4.14, 8.93], [6.37, 6.76, 3.18], [5.33, 6.92, 6.27], [7.86, 0.37, 4.03], [2.7, 9.16, 4.52], [3.79, 3.02, 1.09], [8.28, 9.23, 9.53], [2.33, 6.87, 1.09], [3.2, 5.77, 6.86], [4.14, 8.63, 2.35], [6.44, 1.5, 6.1], [9.91, 1.21, 5.63], [4.32, 0.65, 0.15], [7.52, 1.5, 8.68], [0.33, 4.32, 8.65], [5.66, 1.37, 2.93], [6.38, 3.88, 3.42], [1.41, 9.13, 1.43], [10.19, 4.34, 0.89], [3.69, 9.29, 7.1], [4.82, 5.77, 1.09], [8.45, 4.95, 9.38], [5.67, 3.28, 10.27], [1.34, 4.17, 6.03], [0.89, 1.99, 1.35], [9.09, 3.0, 3.65], [7.5, 4.18, 1.01], [1.91, 4.52, 0.34], [6.72, 4.18, 7.72], [0.28, 10.37, 3.68], [3.36, 6.57, 4.19], [10.49, 6.92, 0.31], [9.53, 2.31, 10.07], [2.81, 0.53, 2.85], [4.54, 3.86, 5.93], [1.44, 7.1, 6.08], [5.62, 9.32, 4.93], [7.81, 7.33, 7.7], [10.05, 6.34, 7.08], [7.6, 5.67, 5.39], [1.65, 4.47, 3.09], [2.12, 6.72, 9.18], [5.12, 6.37, 9.05], [5.94, 9.58, 8.3], [1.37, 2.16, 4.29], [9.02, 6.11, 2.39], [4.12, 0.76, 5.08], [7.28, 7.14, 0.24], [0.3, 8.7, 8.59], [10.06, 5.18, 4.62], [1.69, 0.56, 6.76], [10.44, 8.98, 6.02], [8.04, 10.11, 6.54], [5.12, 8.47, 10.54]], "Sn": [[4.98, 5.06, 7.52], [0.55, 3.23, 10.27], [8.91, 0.34, 10.09], [0.68, 5.64, 1.76], [9.25, 8.94, 7.75], [2.37, 7.97, 2.86], [8.25, 4.79, 3.62], [1.12, 0.07, 8.56], [1.16, 8.17, 10.35], [8.39, 1.44, 6.92], [7.46, 0.56, 2.18], [0.44, 0.07, 1.68], [8.76, 5.78, 0.45], [10.5, 3.16, 5.09], [8.39, 5.22, 7.3], [1.23, 5.65, 7.58], [9.31, 10.13, 4.8], [2.4, 2.6, 2.5], [6.57, 7.86, 9.2], [5.22, 10.59, 6.62], [10.41, 7.09, 5.1], [3.4, 7.71, 5.97], [2.89, 4.71, 4.87], [6.73, 7.51, 4.97], [3.92, 2.27, 9.79], [4.37, 10.04, 9.51], [5.41, 2.51, 4.68], [3.43, 5.67, 10.34], [5.8, 7.71, 1.56], [7.61, 3.12, 9.9], [1.94, 0.29, 4.86], [4.68, 10.34, 3.28], [5.55, 3.92, 1.53]]}}, "density": {"method": "The volume that VASP's r²SCAN+rVV10 gave after the learned potential's quench.", "known_error": "It was 4% from the measured density (root mean square) in 45 oxide glasses and dense films.", "g_per_cm3": 6.64}, "thermal_conductivity": {"method": "Calculated by the harmonic theory of Allen and Feldman, in r²SCAN+rVV10 without spin, by our plane-wave PAW DFT code. That relaxed the cell's atoms again at its volume, to 0.003 eV/Å, and found its force constants by perturbation theory, at 500 eV and Γ. They were interpolated to 4×4×4 wavevectors, with the long-ranged forces of the Born charges. A mode's diffusivity sums its couplings to the others by the heat flux, and we gave that sum's delta function a Gaussian's standard deviation of 1.1 meV, which is four spacings of the lower half of the modes. The modes have Bose–Einstein statistics, and the structure is frozen at every temperature. Anharmonicity, the long free paths of sound waves, any electrons' heat and a film's interfaces are left out.", "known_error": "It usually reads low, and it failed its check on films. For about 55 bulk oxide glasses at room temperature, it gave a median 0.8 of the measured value, and 0.65 to 1.1 for eight in ten. About a quarter of those were measured as diffusivities, which we multiplied by our own heat capacities. For 19 oxide and nitride films the median was 0.8 too, but that range was 0.5 to 1.6, and it predicted the changes between one laboratory's films no better than assuming none. In–Zn and In–Ga–Zn oxides read 0.45 to 0.75, and no oxide of Hf or Zr could be checked. Other temperatures are nearly unchecked, and the cold values can be much lower still, as Si₃N₄'s was at 100 K.", "at_300_k_w_per_m_k": 0.832, "along_x_y_and_z_at_300_k_w_per_m_k": [0.873, 0.786, 0.837], "by_temperature_w_per_m_k": {"100 K": 0.433, "150 K": 0.587, "200 K": 0.698, "250 K": 0.776, "300 K": 0.832, "400 K": 0.901, "500 K": 0.939, "600 K": 0.962}}, "dielectric_response": {"method": "Perturbation theory in r²SCAN+rVV10 by our DFT code, on a shifted 2×2×2 mesh, with the ions' part from the harmonic modes at Γ. One soft mode can dominate that part in a cell.", "known_error": "These weren't themselves checked against measurements. In 356 oxide cells both constants were a median 2% above those of a method in VASP, whose static constant erred by about 25% against measured oxides. That one was 1.6 to 1.8 times too high for five of nine films with much La or Zr, and only 0.4 to 0.6 of the four highest measured constants, those of Nb₂O₅, SrTa₂O₆, LaLuO₃ and a bismuth borate.", "electronic_dielectric_constant": 4.36, "static_dielectric_constant": 14.8, "mean_born_charges_e": {"O": -2.1, "Sn": 4.2}}, "run_times": ["r²SCAN+rVV10 relaxation, perturbation theory with a field and Allen–Feldman sums in our DFT code (99 atoms): 810 s on 16 vCPUs (Intel Xeon)."]}